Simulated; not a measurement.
{"formula": "Sr2CuGa3Al4", "space_group": "P-4m2", "property": "optical response and colour of a metal", "method": {"name": "r²SCAN", "program": "dft", "known_error": "In our tests on 21 metals, its reflectance near 633 nm missed the measured one by 4 percentage points in the median, but by 19 to 28 in copper, TiN and AuAl₂, and in an earlier test by 38 in VN."}, "notes": ["The spectrum is that of independent particles, without local fields or spin–orbit coupling. The free electrons' damping isn't calculated, but taken as 0.1 eV. The transitions between bands are smeared by 0.1 eV, and their lifetimes, which would smooth peaks and dips, are left out.", "A reflectance is a flat surface's at normal incidence, and the colour is that of its mirror reflection in daylight. They and ε are means over polarisations. The film is free-standing and has that mean ε, and the sunlight is AM1.5G. The sphere is far smaller than the wavelength, and a value for a range is a mean over photon energy.", "The lowest plasmon is taken as the first energy at which ε₁ rises through zero with an ε₂ under 2, or under 5 if that zero is sharp. The strongest peak of energy loss can lie far higher. Over 8 eV ε₁ often grazes zero, so the plasmon can be many eV wide, and another zero could have counted. Its energy hasn't been tested against measurement."], "structure": {"cell": {"a": 4.314, "c": 11.016}, "sites": [["Sr", "2g", 0, 0.5, 0.2437], ["Cu", "1a", 0, 0, 0], ["Ga", "1b", 0.5, 0.5, 0], ["Ga", "2g", 0, 0.5, 0.6401], ["Al", "1c", 0.5, 0.5, 0.5], ["Al", "1d", 0, 0, 0.5], ["Al", "2g", 0, 0.5, 0.8767]], "relaxed_in": "r²SCAN", "starting_structure": "a calculated one from the Alexandria database"}, "values": {"unscreened_plasma_energy_of_free_electrons_eV": 4.23, "least_unscreened_plasma_energy_over_polarisations_eV": 2.24, "polarisation_of_plasmon_and_onset": "across c", "lowest_plasmon_eV": 13.07, "interband_onset_eV": null, "reflectance_percent": {"450 nm": 58, "550 nm": 56, "633 nm": 55, "650 nm": 53}, "permittivity_at_633_nm": {"ε1": 8.6, "ε2": 27}, "interband_ε2": {"0.5 eV": 43, "0.75 eV": 33, "1 eV": 20, "1.25 eV": 23, "1.5 eV": 19, "2 eV": 28, "3 eV": 22, "5 eV": 5.6}, "colour_CIELAB": {"L*": 79, "a*": 2, "b*": -2, "C*": 2}, "sunlight_absorbed_by_an_opaque_piece_percent": 42, "daylight_through_a_10_nm_film_percent": 18, "width_of_hyperbolic_range_eV": 0.0, "absorption_of_a_small_sphere_in_water_um2_per_um3": {"400 to 700 nm": 10, "700 to 1350 nm": 6.0}, "mean_interband_ε2_from_800_to_2500_nm": 27}, "ground_state": {"method": "r²SCAN", "program": "dft", "energy_above_hull_meV_per_atom": 49, "magnetic_order": "none"}, "notes_on_the_results": {"notes": ["The free electrons' plasma energy is 4.23 eV (4.9 across c and 2.2 along c). The plasmon is given for light polarised across c, where the crystal conducts best. That polarisation's ε₁ first rises through zero at 1.41 eV, but with an ε₂ of 14 that is too damped to count as a plasmon. The lowest zero that is sharp, or has little loss, is the plasmon at 13.07 eV.", "Up to 8 eV, the mean ε₂ of the transitions between bands has a local peak of 28 at 2.0 eV. For light polarised across c, the ε₂ of the transitions between bands is already over 1 at 0.3 eV, the lowest energy that is looked at, so no onset is given. A clear window, in which it stays under 1 just above the plasmon, is looked for only where the plasmon lies under 5 eV.", "Between 0.5 and 5 eV, a small sphere of it in water absorbs with its most prominent peak at 1.40 eV, where its cross-section for each volume is 8.3 μm² per μm³ and ε is −0.56 + 14i for the polarisation that absorbs most. By 5 eV that cross-section has risen further, to 85. The sphere's plasmon needs ε₁ near −3.5 and a small ε₂.", "From 0.34 eV to 1.41 eV, ε₁ is negative for one polarisation and positive for another, and that is the widest of several such stretches. But to count as hyperbolic it has to be larger in size than ε₂ in both, and no such range is 0.05 eV wide. Within that stretch it comes nearest at 0.98 eV, where ε is −16 + 20i across c and 20 + 25i along c."]}, "run_times": {"this_property": ["r²SCAN single point with independent-particle optics (10 atoms, 294 k-points, 147-point k-mesh for the optics, 115 bands, k·p interpolation between the k-points): 79 s on 4 vCPUs (AMD EPYC)."]}}